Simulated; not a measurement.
{"formula": "Ni3PdGa3Al", "space_group": "R3", "property": "orbital make-up of the electronic states", "method": {"name": "r²SCAN, with Löwdin's projections of the states", "program": "our DFT code", "known_error": "In our tests on 61 crystals, our DFT code and VASP agreed within 0.05 eV on a centre and 1 point on a share nine times in ten, but another choice of orbitals often changes a share by 10 to 60% of itself, and typically moves a centre by 0.1 eV, or by 0.3 for an early metal's d and 0.7 for a metal's p."}, "notes": ["Our DFT code projects the states on free atoms' orbitals, made orthogonal by Löwdin's method, and our own script averages over energy, so counts and shares are approximate.", "A shell's centre is the mean energy of the middle 80% of its filled states, over all its element's atoms, and its marks are the means around their 10% and 90% points. Its count includes its share of the bonds, so a formally empty shell has one too.", "Energies are from the Fermi level, and states are counted down to −12 eV, or −17 for Ga 4s, Ga 4p and Al 3p. A shell may have gaps between its marks, so its centre is a mean and needn't be a level. Weight in a distant band can pull a mark far out, and the centre too.", "Densities of states are of both spins, and are converged to about 5%, except beside narrow peaks and in dips. Those at the Fermi level are averaged over about 0.1 eV, so beside a steep edge they take in its tail.", "The rest of the states lies in shells that aren't named, such as most elements' outer s, or in no orbital, as between the atoms. Most metals' empty p shells aren't projected on, so their neighbours' counts and shares take in part of that weight."], "structure": {"cell": {"a": 6.59, "c": 8.19}, "sites": [["Ni", "9b", 0.0249, 0.764, 0], ["Pd", "3a", 0, 0, 0.5225], ["Ga", "9b", 0.101, 0.401, 0.4394], ["Al", "3a", 0, 0, 0.2196]], "relaxed_in": "r²SCAN", "starting_structure": "a calculated one, made by putting other elements into a structure from the Materials Project or the Crystallography Open Database and relaxing it with the learned potential PET-OMat"}, "values": {"filled_shells": {"Ni 3d": {"electrons_per_atom": 8.9, "centre_eV": -1.89, "lower_mark_eV": -3.4, "upper_mark_eV": -0.9}, "Pd 4d": {"electrons_per_atom": 9.2, "centre_eV": -3.95, "lower_mark_eV": -5.8, "upper_mark_eV": -1.9}, "Ga 4s": {"electrons_per_atom": 1.1, "centre_eV": -7.04, "lower_mark_eV": -10.2, "upper_mark_eV": -2.1}, "Ga 4p": {"electrons_per_atom": 2.3, "centre_eV": -4.13, "lower_mark_eV": -8.4, "upper_mark_eV": -0.9}, "Al 3p": {"electrons_per_atom": 2.2, "centre_eV": -4.1, "lower_mark_eV": -8.8, "upper_mark_eV": -0.9}}, "states_at_the_fermi_level_per_eV_per_atom": 0.3, "mean_states_per_eV_per_atom_in_ranges_from_the_fermi_level": {"−1.5 to 0 eV": 0.98, "−0.3 to 0 eV": 0.48, "0 to 0.3 eV": 0.18, "0 to 1.5 eV": 0.23}, "shares_at_the_fermi_level_percent": {"Ni 3d": 47, "Ga 4p": 26, "Al 3p": 7, "Pd 4d": 6, "Ga 4s": 5, "the rest": 9}, "states_at_the_fermi_level_per_eV_per_atom_of_its_element": {"Ni 3d": 0.37, "Pd 4d": 0.14, "Ga 4s": 0.042, "Ga 4p": 0.21, "Al 3p": 0.18}}, "ground_state": {"method": "r²SCAN", "program": "our DFT code", "energy_above_hull_meV_per_atom": 41, "magnetic_order": "none"}, "notes_on_the_results": {"notes": ["Within 1.5 eV of the Fermi level the density of states, per eV and atom and averaged over about 0.1 eV, is highest (2.24) at −1.45 eV. It stays above half of that from −2.63 to −0.98 eV, which reaches beyond those 1.5 eV. Within 1.5 eV of the Fermi level it is lowest (0.13) at +0.35 eV."]}, "run_times": {"this_property": ["Our DFT code, r²SCAN single point with density of states (8 atoms, 8×8×8 k-mesh, 14×14×14 k-mesh for the density of states): 29 s on 16 vCPUs (AMD EPYC)."]}}